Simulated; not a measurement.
{"formula": "TlCeMgCl6", "space_group": "P-31c", "property": "effective masses", "method": {"name": "r²SCAN+U without spin–orbit coupling or phonons, as the bare bands' conductivity masses, averaged over each edge's carriers at 300 K", "program": "The DFT code and BoltzTraP2 26.3.1"}, "notes": ["A carrier's mass is the harmonic mean over directions.", "The distance to the next band is the least at one k-point, among the states within 0.1 eV of the edge.", "A density-of-states mass is that of one band with both spins which would hold as many carriers.", "Spin–orbit coupling on its heavy atoms can change the masses markedly.", "The moments are held in their order, which a real crystal may have lost at 300 K. Another order, even of nearly the same energy, can halve or double a heavy mass.", "Values are capped at 50 mₑ. A heavier mass is only rough, and the interpolation's noise can make it far too light.", "These masses can depend strongly on the U, and with the same U two codes differed by a quarter in one of our tests. Real carriers in such a crystal may hop as small polarons, which are left out.", "The remaining notes are on the crystal's structure and ground state.", "In our tests on UO₂, CeO₂ and CeF₃, the gap in r²SCAN+U was about 1 to 3 eV too narrow (against the measured gaps in Chen and Kaltsoyannis, J. Phys. Chem. C 126, 11426, 2022; Lukens et al., Chemical Science, 2023; and Itoh et al., Journal of Luminescence, 2009).", "r²SCAN+U can choose the wrong magnetic order, or give one to a crystal that really has none."], "caution": "Some of these results are doubtful; see the notes after them.", "values": {"electron_mass_mₑ": "over 50", "electron_masses_by_direction_mₑ": {"in the ab plane": "over 50", "along c": "over 50"}, "electron_density_of_states_mass_mₑ": 33, "effective_density_of_conduction_states_at_300_K_per_cm3": 4.8e+21, "conduction_bottom_at": "M", "distance_to_the_next_conduction_band_of_its_spin_eV": 0.0, "distance_to_the_conduction_bottom_of_the_other_spin_eV": 0.83, "hole_mass_mₑ": "over 50", "hole_masses_by_direction_mₑ": {"in the ab plane": "over 50", "along c": "over 50"}, "hole_density_of_states_mass_mₑ": 26, "effective_density_of_valence_states_at_300_K_per_cm3": 3.3e+21, "valence_top_at": "M", "distance_to_the_next_valence_band_of_its_spin_eV": 0.0, "distance_to_the_valence_top_of_the_other_spin_eV": 1.32}, "structure": {"cell": {"a": 6.94, "c": 13.631}, "sites": [["Tl", "2b", 0, 0, 0], ["Ce", "2c", "1/3", "2/3", 0.25], ["Mg", "2d", "2/3", "1/3", 0.25], ["Cl", "12i", 0.0274, 0.3837, 0.6418]], "relaxed_in": "r²SCAN+U (U = 1 eV on Ce)", "starting_structure": "a calculated one from the Alexandria database"}, "ground_state": {"method": "r²SCAN+U", "program": "dft", "energy_above_hull_meV_per_atom": 47, "magnetic_order": "ferromagnetic", "kind_of_order_is_decided_in_this_method": false}, "notes_on_the_results": {"notes": ["Electrons, whose edge lies at M: 320 mₑ in the ab plane and 1300 along c, with a harmonic mean of 420. Their density-of-states mass, that of one band with both spins which would hold as many carriers as all their valleys do, is 33.4 mₑ. At the edge's own wavevector, the next band of its spin lies 0.01 eV higher. Among the states within 0.1 eV of the edge, that vertical distance falls to zero. The other spin's edge lies about 0.83 eV higher.", "Holes, whose edge lies at M: 6100 mₑ in the ab plane and 25000 along c, with a harmonic mean of 8200. Their density-of-states mass, that of one band with both spins which would hold as many carriers as all their valleys do, is 25.7 mₑ. Two bands of one spin meet at the edge, to within 5 meV. The other spin's edge lies about 1.32 eV lower.", "The gap of these bands, 2.15 eV, is well under HSE06's, 4.83, so their edges may be other states than the real ones, or have other shapes.", "The conduction band may be cerium's 4f, which r²SCAN misplaces.", "A check of the slopes at some points suggests that the interpolation makes the electrons about 9% too heavy.", "A check of the slopes at some points suggests that the interpolation makes the holes about 12% too heavy.", "The remaining notes are on the crystal's structure and ground state.", "The magnetic order is undecided, since the lowest states are too close to rank with confidence."], "on_the_method": {"known_error": "We have no test on magnets or on bands as narrow as its electrons' and holes', whose masses depend strongly on the functional and the U, and whose real carriers often hop as small polarons."}}, "run_times": {"this_property": ["r²SCAN+U single point with band energies, 4 runs (18 atoms, 75 k-points, spin-polarised): from 61 s (bands at 24 k-points) to 3.7 min (bands at 320 k-points) on 16 vCPUs (Intel Xeon), summing to 9.1 min.", "BoltzTraP2, band interpolation and Boltzmann transport (18 atoms, 8 bands, 17 irreducible k-points): 3 s on 4 vCPUs (Intel Xeon).", "Together these used 2.4 vCPU-hours."]}}